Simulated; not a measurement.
{"material": "Rh(111) on Ti₂N(111) (anti-rutile structure)", "family": "metal films on ceramics with which they would react", "design": {"metal": "Rh(111)", "substrate": "Ti2N(111)"}, "interface": "Rh(111) on Ti₂N(111) (anti-rutile structure)", "metal_structure": "fcc", "model": "A clean film on a clean face, at 0 K. It is strained to a common cell with at least six of its atoms to a layer, and never to a smaller one or a multiple of that, even where the two lattices match, so it usually meets the face at many different sites. The work of adhesion is the work to part them, or twice the metal's surface energy if that is less. The contact angle follows from it by the Young–Dupré equation.", "method": "r²SCAN+rVV10 with PAW at 450 eV, in the DFT code. The learned potential PET-MAD searched for the face's reconstruction and the film's placing, and DFT relaxed the lowest that it found, with the ceramic's lower half held and the film's outer layers rigid. There is no dipole correction. Each material's crystal and surface energy, and an insulator's band edges, were calculated once beforehand, and aren't among this design's timed runs.", "check_against_measurements": {"summary": "This method failed its check. On 45 pairs that would react, changes in the work of adhesion were 1.3 J/m² from those of liquid drops, mostly read at second hand, where 0.45 was allowed and predicting none gives 0.94. Under half of the large changes had the right sign. The drops' works were divided by 0.78, for temperature. A real drop lies on the products of its reaction, while this film lies on the unreacted crystal. The angle was not scored, and the height and any barrier are unchecked.", "properties": {}}, "work_of_adhesion_J_per_m2": 4.38, "work_to_part_J_per_m2": 4.38, "work_to_part_before_sides_relax_J_per_m2": 5.41, "work_to_part_by_PET_MAD_J_per_m2": 3.83, "given_back_as_sides_relax_J_per_m2": {"film": 0.23, "ceramic": 0.8}, "contact_angle_degrees": 50, "metal_surface_energy_J_per_m2": 2.67, "ceramic_surface_energy_mean_of_both_faces_J_per_m2": 2.54, "first_layer_above_highest_ceramic_atom_angstrom": 2.11, "first_layer_to_nearest_ceramic_atom": {"Rh–Ti": {"least_angstrom": 2.47, "mean_angstrom": 2.58, "film_atoms": 16, "film_atoms_near_the_least": 16, "near_means_within_angstrom": 0.35}, "Rh–N": {"least_angstrom": 2.82, "mean_angstrom": 3.04, "film_atoms": 16, "film_atoms_near_the_least": 11, "near_means_within_angstrom": 0.35}}, "in_the_top_angstrom_of_a_cell_of_the_bare_face": "2 N and 4 Ti", "area_angstrom2": 96.3, "film_principal_strains": [-0.0067, -0.0249], "angle_as_laid_between_film_shortest_in_plane_bond_and_face_shortest_repeat_degrees": 7.5, "k_mesh": [3, 3, 1], "crystals": ["Ti₂N is indexed in P42/mnm, with a = 4.925 Å, c = 3.019 Å, as DFT relaxed it. It started from the Crystallography Open Database's entry 1100031, which PET-MAD relaxed first."], "structure_relaxed_by_PET_MAD": {"cell_angstrom": [[7.354, 5.557, 0.0], [-9.975, 5.557, 0.0], [0.0, 0.0, 27.032]], "elements": ["Ti", "Ti", "Ti", "Ti", "Ti", "Ti", "Ti", "Ti", "Ti", "N", "N", "N", "Ti", "Ti", "Ti", "N", "N", "N", "Ti", "Ti", "Ti", "N", "N", "N", "Ti", "Ti", "Ti", "Ti", "Ti", "Ti", "Ti", "Ti", "Ti", "N", "N", "N", "Ti", "Ti", "Ti", "Ti", "Ti", "Ti", "Ti", "Ti", "Ti", "N", "N", "N", "Ti", "Ti", "Ti", "N", "N", "N", "Ti", "Ti", "Ti", "Ti", "Ti", "Ti", "Ti", "Ti", "Ti", "N", "N", "N", "Ti", "Ti", "Ti", "N", "N", "N", "Rh", "Rh", "Rh", "Rh", "Rh", "Rh", "Rh", "Rh", "Rh", "Rh", "Rh", "Rh", "Rh", "Rh", "Rh", "Rh", "Rh", "Rh", "Rh", "Rh", "Rh", "Rh", "Rh", "Rh", "Rh", "Rh", "Rh", "Rh", "Rh", "Rh", "Rh", "Rh", "Rh", "Rh", "Rh", "Rh", "Rh", "Rh", "Rh", "Rh", "Rh", "Rh", "Rh", "Rh", "Rh", "Rh", "Rh", "Rh", "Rh", "Rh", "Rh", "Rh", "Rh", "Rh", "Rh", "Rh", "Rh", "Rh", "Rh", "Rh", "Rh", "Rh", "Rh", "Rh"], "positions_angstrom": [[-1.248, 7.767, 5.558], [-7.024, 7.767, 5.558], [-2.825, 2.21, 5.558], [1.674, 8.171, 5.78], [-4.102, 8.171, 5.78], [0.097, 2.614, 5.78], [-7.46, 4.924, 5.756], [4.093, 4.924, 5.756], [-1.684, 4.924, 5.756], [-2.874, 6.56, 5.5], [1.325, 1.003, 5.5], [2.902, 6.56, 5.5], [-4.511, 5.348, 5.914], [7.042, 5.348, 5.914], [1.266, 5.348, 5.914], [0.001, 8.736, 6.795], [4.2, 3.179, 6.795], [-1.577, 3.179, 6.795], [-2.814, 6.606, 7.736], [1.386, 1.049, 7.736], [2.963, 6.606, 7.736], [-4.482, 5.35, 7.95], [7.071, 5.35, 7.95], [1.295, 5.35, 7.95], [0.072, 7.018, 7.94], [-5.704, 7.018, 7.94], [-1.505, 1.461, 7.94], [-1.65, 9.274, 7.915], [2.548, 3.717, 7.915], [-3.228, 3.717, 7.915], [-6.132, 4.132, 8.15], [5.421, 4.132, 8.15], [-0.356, 4.132, 8.15], [-1.577, 7.538, 9.091], [2.622, 1.981, 9.091], [-3.155, 1.981, 9.091], [-4.323, 5.36, 10.033], [7.22, 5.34, 10.026], [1.443, 5.346, 10.01], [-1.434, 5.901, 10.344], [-7.223, 5.892, 10.364], [4.318, 5.886, 10.324], [-3.285, 8.065, 10.186], [0.903, 2.483, 10.166], [2.48, 8.062, 10.15], [-6.014, 4.2, 10.269], [5.527, 4.19, 10.268], [-0.235, 4.185, 10.252], [-0.408, 8.667, 10.382], [3.788, 3.091, 10.369], [-1.986, 3.114, 10.352], [-3.312, 6.474, 11.426], [0.85, 0.866, 11.432], [2.426, 6.466, 11.378], [-5.869, 4.175, 12.471], [-4.389, 9.718, 12.486], [-0.124, 4.102, 12.458], [-1.293, 10.366, 12.708], [2.887, 4.864, 12.625], [-2.796, 4.862, 12.659], [0.759, 6.898, 12.609], [-5.041, 6.956, 12.587], [-0.869, 1.33, 12.578], [-0.258, 8.625, 12.351], [3.812, 3.085, 12.336], [-1.881, 3.074, 12.304], [-1.993, 7.547, 12.755], [2.115, 1.982, 12.73], [3.743, 7.613, 12.673], [-6.784, 5.882, 12.365], [4.715, 5.9, 12.321], [-0.956, 5.876, 12.334], [2.972, 14.011, 14.746], [-0.744, 11.284, 14.962], [-3.335, 10.902, 14.681], [-5.97, 10.566, 14.991], [0.327, 13.716, 15.036], [-2.326, 13.374, 14.693], [-4.952, 12.994, 15.016], [-7.588, 12.628, 14.756], [-10.231, 12.293, 15.025], [-1.302, 15.784, 14.598], [-3.922, 15.42, 14.984], [-6.566, 15.049, 14.669], [0.804, 9.154, 14.952], [-1.801, 8.836, 14.987], [4.488, 11.919, 14.866], [1.88, 11.58, 14.947], [4.322, 13.454, 17.175], [0.652, 10.665, 17.174], [-1.976, 10.35, 17.184], [-4.57, 9.976, 17.146], [1.729, 13.105, 17.168], [-0.919, 12.784, 17.172], [-3.519, 12.407, 17.145], [-6.169, 12.069, 17.172], [-8.792, 11.702, 17.148], [0.134, 15.216, 17.168], [-2.478, 14.839, 17.136], [-5.13, 14.493, 17.163], [-7.749, 14.138, 17.122], [-0.408, 8.234, 17.183], [-4.085, 16.908, 17.181], [3.272, 11.009, 17.157], [-1.609, 7.323, 19.344], [2.068, 10.102, 19.344], [-0.558, 9.754, 19.344], [-3.184, 9.407, 19.344], [3.119, 12.533, 19.344], [0.493, 12.186, 19.344], [-2.133, 11.838, 19.344], [-4.758, 11.491, 19.344], [-7.384, 11.144, 19.344], [1.544, 14.617, 19.344], [-1.082, 14.269, 19.344], [-3.707, 13.922, 19.344], [-6.333, 13.575, 19.344], [-8.959, 13.227, 19.344], [-2.656, 16.353, 19.344], [-5.282, 16.006, 19.344], [2.944, 14.038, 21.532], [-0.733, 11.259, 21.532], [-3.358, 10.912, 21.532], [-5.984, 10.565, 21.532], [0.319, 13.691, 21.532], [-2.307, 13.343, 21.532], [-4.933, 12.996, 21.532], [-7.559, 12.649, 21.532], [-10.184, 12.301, 21.532], [-1.256, 15.774, 21.532], [-3.882, 15.427, 21.532], [-6.508, 15.08, 21.532], [0.842, 9.176, 21.532], [-1.784, 8.828, 21.532], [4.519, 11.954, 21.532], [1.893, 11.607, 21.532]]}, "structure_relaxed_by_DFT": {"cell_angstrom": [[7.354, 5.557, 0.0], [-9.975, 5.557, 0.0], [0.0, 0.0, 27.032]], "elements": ["Ti", "Ti", "Ti", "Ti", "Ti", "Ti", "Ti", "Ti", "Ti", "N", "N", "N", "Ti", "Ti", "Ti", "N", "N", "N", "Ti", "Ti", "Ti", "N", "N", "N", "Ti", "Ti", "Ti", "Ti", "Ti", "Ti", "Ti", "Ti", "Ti", "N", "N", "N", "Ti", "Ti", "Ti", "Ti", "Ti", "Ti", "Ti", "Ti", "Ti", "N", "N", "N", "Ti", "Ti", "Ti", "N", "N", "N", "Ti", "Ti", "Ti", "Ti", "Ti", "Ti", "Ti", "Ti", "Ti", "N", "N", "N", "Ti", "Ti", "Ti", "N", "N", "N", "Rh", "Rh", "Rh", "Rh", "Rh", "Rh", "Rh", "Rh", "Rh", "Rh", "Rh", "Rh", "Rh", "Rh", "Rh", "Rh", "Rh", "Rh", "Rh", "Rh", "Rh", "Rh", "Rh", "Rh", "Rh", "Rh", "Rh", "Rh", "Rh", "Rh", "Rh", "Rh", "Rh", "Rh", "Rh", "Rh", "Rh", "Rh", "Rh", "Rh", "Rh", "Rh", "Rh", "Rh", "Rh", "Rh", "Rh", "Rh", "Rh", "Rh", "Rh", "Rh", "Rh", "Rh", "Rh", "Rh", "Rh", "Rh", "Rh", "Rh", "Rh", "Rh", "Rh", "Rh"], "positions_angstrom": [[-1.248, 7.767, 5.558], [-7.024, 7.767, 5.558], [-2.825, 2.21, 5.558], [1.674, 8.171, 5.78], [-4.102, 8.171, 5.78], [0.097, 2.614, 5.78], [-7.46, 4.924, 5.756], [4.093, 4.924, 5.756], [-1.684, 4.924, 5.756], [-2.874, 6.56, 5.5], [1.325, 1.003, 5.5], [2.902, 6.56, 5.5], [-4.511, 5.348, 5.914], [7.042, 5.348, 5.914], [1.266, 5.348, 5.914], [0.001, 8.736, 6.795], [4.2, 3.179, 6.795], [-1.577, 3.179, 6.795], [-2.814, 6.606, 7.736], [1.386, 1.049, 7.736], [2.963, 6.606, 7.736], [-4.482, 5.35, 7.95], [7.071, 5.35, 7.95], [1.295, 5.35, 7.95], [0.072, 7.018, 7.94], [-5.704, 7.018, 7.94], [-1.505, 1.461, 7.94], [-1.65, 9.274, 7.915], [2.548, 3.717, 7.915], [-3.228, 3.717, 7.915], [-6.132, 4.132, 8.15], [5.421, 4.132, 8.15], [-0.356, 4.132, 8.15], [-1.577, 7.538, 9.091], [2.622, 1.981, 9.091], [-3.155, 1.981, 9.091], [-4.339, 5.378, 10.032], [7.21, 5.346, 10.022], [1.425, 5.361, 10.01], [-1.473, 5.866, 10.303], [-7.254, 5.861, 10.324], [4.291, 5.853, 10.296], [-3.269, 8.061, 10.18], [0.922, 2.481, 10.165], [2.499, 8.057, 10.164], [-6.018, 4.192, 10.258], [5.526, 4.18, 10.262], [-0.247, 4.177, 10.243], [-0.383, 8.621, 10.362], [3.819, 3.04, 10.355], [-1.97, 3.068, 10.346], [-3.288, 6.455, 11.415], [0.88, 0.845, 11.412], [2.469, 6.435, 11.365], [-5.875, 4.134, 12.417], [-4.394, 9.69, 12.456], [-0.135, 4.08, 12.397], [-1.262, 10.341, 12.693], [2.886, 4.823, 12.612], [-2.808, 4.831, 12.643], [0.784, 6.849, 12.593], [-5.016, 6.908, 12.586], [-0.832, 1.289, 12.556], [-0.236, 8.583, 12.343], [3.849, 3.046, 12.336], [-1.864, 3.035, 12.316], [-1.961, 7.507, 12.723], [2.145, 1.958, 12.709], [3.764, 7.564, 12.66], [-6.779, 5.859, 12.369], [4.734, 5.868, 12.33], [-0.965, 5.851, 12.323], [2.962, 13.99, 14.776], [-0.754, 11.272, 14.942], [-3.35, 10.884, 14.679], [-5.976, 10.543, 14.931], [0.315, 13.692, 14.985], [-2.328, 13.355, 14.678], [-4.942, 12.971, 14.986], [-7.577, 12.622, 14.746], [-10.205, 12.28, 14.975], [-1.298, 15.767, 14.541], [-3.902, 15.409, 14.947], [-6.543, 15.022, 14.648], [0.815, 9.144, 14.895], [-1.804, 8.818, 14.917], [4.502, 11.903, 14.836], [1.894, 11.549, 14.909], [4.331, 13.454, 17.124], [0.654, 10.662, 17.12], [-1.962, 10.342, 17.136], [-4.575, 9.974, 17.098], [1.726, 13.099, 17.113], [-0.911, 12.779, 17.141], [-3.516, 12.401, 17.092], [-6.163, 12.063, 17.133], [-8.788, 11.695, 17.101], [0.14, 15.207, 17.124], [-2.477, 14.834, 17.084], [-5.124, 14.492, 17.123], [-7.751, 14.133, 17.086], [-0.407, 8.232, 17.125], [-4.076, 16.908, 17.132], [3.279, 11.009, 17.119], [-1.607, 7.319, 19.296], [2.07, 10.098, 19.296], [-0.556, 9.75, 19.296], [-3.182, 9.403, 19.296], [3.121, 12.529, 19.296], [0.495, 12.182, 19.296], [-2.131, 11.834, 19.296], [-4.756, 11.487, 19.296], [-7.382, 11.14, 19.296], [1.546, 14.613, 19.296], [-1.08, 14.265, 19.296], [-3.705, 13.918, 19.296], [-6.331, 13.571, 19.296], [-8.957, 13.224, 19.296], [-2.654, 16.349, 19.296], [-5.28, 16.002, 19.296], [2.946, 14.034, 21.484], [-0.731, 11.256, 21.484], [-3.356, 10.908, 21.484], [-5.982, 10.561, 21.484], [0.321, 13.687, 21.484], [-2.305, 13.339, 21.484], [-4.931, 12.992, 21.484], [-7.557, 12.645, 21.484], [-10.182, 12.297, 21.484], [-1.254, 15.77, 21.484], [-3.88, 15.423, 21.484], [-6.506, 15.076, 21.484], [0.844, 9.172, 21.484], [-1.782, 8.824, 21.484], [4.521, 11.95, 21.484], [1.895, 11.603, 21.484]]}, "notes_on_the_results": {"warnings": ["By PET-MAD's energies of known phases, these two would react, by 0.38 eV an atom. This is their contact before any new phase has grown."]}, "run_times": ["search of a film's placings with PET-MAD (136 atoms): 75 s on 16 vCPUs (AMD EPYC).", "r²SCAN+rVV10 relaxation of a slab, 5 runs (64 to 136 atoms): 42 to 663 s each on 16 vCPUs (AMD EPYC, Intel Xeon)."]}